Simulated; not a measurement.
{"formula": "CuGa2", "space_group": "P4/mmm", "property": "plasma frequency and Fermi velocity", "method": {"name": "r²SCAN", "program": "The DFT code and BoltzTraP2 26.3.1", "known_error": "In our tests on 28 metals, its plasma frequencies missed the measured ones by 13% in the median and were mostly too high, most of all in the magnets Fe and FeSn, at 1.7 and 2.6 times the measured."}, "notes": ["BoltzTraP2 interpolated the bands from 400 irreducible k-points. The sums over the Fermi surface are at 300 K, without spin–orbit coupling. The plasma frequency is Drude's, unscreened. All electrons are taken to have one mean free path λ, which isn't calculated. Correlations that make electrons heavier are left out.", "The remaining notes are on the crystal's structure and ground state.", "A real form can lie above another if it is made at high pressure or temperature. DFT can also misrank two forms, as r²SCAN puts rutile above anatase, and hcp Co above bcc."], "structure": {"cell": {"a": 2.815, "c": 5.749}, "sites": [["Cu", "1a", 0, 0, 0], ["Ga", "2h", 0.5, 0.5, 0.2833]], "relaxed_in": "r²SCAN", "starting_structure": "a measured one from the Crystallography Open Database"}, "values": {"plasma_frequency_eV": 7.95, "rms_fermi_velocity_1e5_m_per_s": 12.6, "resistivity_times_mean_free_path_1e-16_ohm_m2": 10.1, "lowest_plasma_frequency_eV": 6.59, "highest_plasma_frequency_eV": 8.55, "resistivity_times_mean_free_path_along_best_axis_1e-16_ohm_m2": 9.0, "resistivity_times_mean_free_path_along_worst_axis_1e-16_ohm_m2": 13.1}, "ground_state": {"method": "r²SCAN", "program": "dft", "energy_above_hull_meV_per_atom": 20, "magnetic_order": "none"}, "notes_on_the_results": {"notes": ["The plasma frequency is 8.55 eV in the ab plane and 6.59 along c, with a root mean square of 7.95.", "The resistivity times λ is 9.00 × 10⁻¹⁶ Ω m² in the ab plane and 13.1 along c, with a harmonic mean of 10.1.", "The remaining notes are on the crystal's structure and ground state.", "The crystal lies 20 meV per atom above another structure of this formula, one built by analogy with a form of CuAl₂, in space group Fm-3m."]}, "run_times": {"this_property": ["r²SCAN single point with band energies, 3 runs (3 atoms, 968 k-points): from 6 s (bands at 160 k-points) to 9 s (bands at 400 k-points) on 4 vCPUs (AMD EPYC), summing to 22 s.", "BoltzTraP2, band interpolation and Boltzmann transport, 2 runs (3 atoms, 3 bands): 7 s (400 irreducible k-points) and 8 s (160 irreducible k-points) on 4 vCPUs (AMD EPYC).", "Together these used 2.5 vCPU-minutes."]}}